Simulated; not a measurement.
{"formula": "CuAl2", "space_group": "I4/mcm", "property": "relaxed structure and ground state", "method": {"name": "PBEsol", "program": "dft", "in_general": "The crystal is relaxed with density functional theory in a plane-wave PAW code, using PBEsol, a GGA functional, with spin. DFT starts from a learned potential's guess (PET-MAD or PET-OMat) where that lies near the starting structure, and from the starting structure too where the guess goes far. A few collinear magnetic orders are tried wherever a moment survives, and the relaxation keeps the starting symmetry unless such an order lowers it. All this is at 0 K, for perfectly ordered crystals, without zero-point energy, spin–orbit coupling, a Hubbard U or long-range dispersion forces."}, "values": {"volume_Å3_per_atom": 14.45, "density_g_per_cm3": 4.5, "formation_energy_eV_per_atom": -0.174, "band_gap_eV": 0.0, "magnetic_order": "none"}, "structure": {"cell": {"a": 5.995, "c": 4.826}, "sites": [["Cu", "4a", 0, 0, 0.25], ["Al", "8h", 0.1593, 0.6593, 0]], "relaxed_in": "PBEsol", "starting_structure": "a measured one from the Crystallography Open Database", "before_relaxation": {"space_group": "I4/mcm", "cell": {"a": 6.067, "c": 4.877}, "sites": [["Cu", "4a", 0, 0, 0.25], ["Al", "8h", 0.1581, 0.6581, 0]]}}, "measured": ["Measured at an unlisted temperature: a = 6.067 Å and c = 4.877 Å (Meetsma et al., Journal of Solid State Chemistry, 1989; COD 9012196). The relaxed volume is 3.4% smaller. In the measured cell, the relaxed fractional coordinates put every atom within 0.01 Å of its measured place."], "notes_on_the_results": {"notes": ["Relaxed CuAl₂: space group I4/mcm, 6 atoms in the primitive cell, 14.45 Å³ per atom, 4.50 g/cm³", "Neighbours: Cu has 2 Cu at 2.41 Å and 8 Al at 2.56 Å. Al has 4 Cu at 2.56 Å and 7 Al (1 at 2.70, 2 at 2.86 and 4 at 3.08 Å).", "Formation energy: −0.174 eV per atom, from fcc Cu (space group Fm-3m) and fcc Al (space group Fm-3m).", "Magnetism: no moments. No lower state came from starting with parallel spins.", "Band gap (PBEsol): none, so it is a metal. The density of states at the Fermi level, averaged over about 0.1 eV, is 0.35 per eV per atom."]}, "run_times": {"this_calculation": ["PBEsol single point, 5 runs (6 atoms): from 3 s (360 k-points, spin-polarised, light settings) to 5 s (96 k-points, spin-polarised) on 4 vCPUs, summing to 19 s.", "PBEsol relaxation, 2 runs (6 atoms, 6 steps): 8 s (8×8×8 k-mesh) and 13 s (11×11×11 k-mesh) on 4 vCPUs (Intel Xeon).", "PBEsol single point with band energies (6 atoms, 8×8×8 k-mesh, bands at 248 k-points): 9 s on 4 vCPUs (Intel Xeon).", "Together these used 3.3 vCPU-minutes."]}}